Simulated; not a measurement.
{"formula": "Cs2CuRuCl6", "space_group": "P-3m1", "property": "Mössbauer parameters", "of": {"nucleus": "99Ru"}, "method": {"name": "r²SCAN+rVV10", "program": "dft", "known_error": "In our tests its isomer shifts missed 11 measured ones by 0.06 mm/s on average, of a range of 1.9."}, "notes": ["The parameters are for atoms at rest. Velocities are for the γ ray of 89.4 keV. The coupling is eQVzz, for the excited level's tabulated quadrupole moment Q of +231 mb (Stone, IAEA, INDC(NDS)-0833, 2021).", "The hyperfine field rests on the calculated magnetic order, leaves out its orbital and dipolar parts, which can be as large, and isn't given as a value. In our tests on two oxides, with parallel spins, it was 0.9 and 2.9 times the measured one.", "The isomer shift is against Ru metal, from the density at the nucleus by a straight line that is fitted to the measured shifts of 11 sites. Four of those are complex ions, which we calculated in salts of our own choice. We haven't compared this nucleus's calculated couplings with measured ones.", "The gradients are those of the magnetic state, whose order, uneven filling of the orbitals or slight distortion can give a site a gradient or an asymmetry that the structure's symmetry forbids.", "The gradient at Ru depends on how its open d shell is filled, which spin–orbit coupling, left out here, can change. In our tests on four salts of Fe with nearly degenerate d orbitals, the splittings were mostly 1.6 to 3 times too large.", "The remaining notes are on the crystal's structure and ground state.", "r²SCAN binds monovalent Cu in halides too weakly against divalent Cu and the metal, by 0.3 to 0.5 eV for each Cu atom in our tests against measurement. So it makes the real CuCl, CuBr and CuI unstable, and halides with less Cu too stable.", "Without a U, r²SCAN+rVV10 can turn an insulating oxide or halide with moments into a metal.", "r²SCAN+rVV10 can give a metal moments that are too large, or that the real one lacks, and can choose the wrong order."], "caution": "The crystal's structure or ground state is in some doubt; see the notes after the results.", "structure": {"cell": {"a": 7.141, "c": 5.816}, "sites": [["Cs", "2d", "1/3", "2/3", 0.241], ["Cu", "1a", 0, 0, 0], ["Ru", "1b", 0, 0, 0.5], ["Cl", "6i", 0.1589, 0.8411, 0.7343]], "relaxed_in": "r²SCAN+rVV10", "starting_structure": "a calculated one, made by putting other elements into a structure from the Materials Project or the Crystallography Open Database and relaxing it with the learned potential PET-OMat"}, "values": {"sites": {"Ru": {"isomer_shift_mm_per_s": -0.72, "quadrupole_coupling_mm_per_s": 1.18, "Vzz_1e21_V_per_m2": 15.2, "asymmetry": 0, "Vzz_axis": "along c", "contact_hyperfine_field_T": null}}}, "ground_state": {"method": "r²SCAN+rVV10", "program": "dft", "energy_above_hull_meV_per_atom": 8, "magnetic_order": "ferromagnetic", "kind_of_order_is_decided_in_this_method": false}, "notes_on_the_results": {"notes": ["At Ru the calculation gives a contact hyperfine field of −15.9 T, counted as positive along the crystal's net spin moment.", "By Löwdin's projections, Ru's d orbitals hold 6.88 electrons, and dxy + dx²−y² − (dxz + dyz)/2 − dz² is +0.42, with z along the axis of Vzz. These counts move charge from anions to cations, so they compare only between sites with like neighbours, and to about 0.03 electron. A positive imbalance makes Vzz more positive, but uneven p orbitals, which aren't counted, often outweigh it.", "The remaining notes are on the crystal's structure and ground state.", "The magnetic order is undecided, since the lowest states are too close to rank with confidence.", "The Ru ions lie on a symmetry axis and, by a rough count from the net moment, may have their d level partly filled. Uniform strains that split it led to no clearly lower state, but no run started from a Jahn–Teller distortion that alternates from ion to ion. So r²SCAN+rVV10 could have missed a gap that needs such a distortion, or an order of the orbitals or charges.", "The ground state leaves out spin–orbit coupling, which is strong on Ru, and can change or remove the moments, and with them the order and any gap."]}, "run_times": {"this_property": ["r²SCAN+rVV10 single point with electric field gradients, 2 runs (10 atoms, spin-polarised): 64 s (900 k-points) and 2.1 min (1,944 k-points) on 16 vCPUs (Intel Xeon).", "r²SCAN+rVV10 single point (10 atoms, 432 k-points, spin-polarised): 42 s on 16 vCPUs (Intel Xeon).", "Together these used 62 vCPU-minutes."]}}